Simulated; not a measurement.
{"formula": "LiI", "space_group": "Fm-3m", "property": "relaxed structure and ground state", "method": {"name": "r²SCAN+D3", "program": "dft", "in_general": "The crystal is relaxed with density functional theory in a plane-wave PAW code, using r²SCAN+D3, with spin. That is r²SCAN, a meta-GGA functional, with the D3(BJ) correction for dispersion forces. DFT starts from a learned potential's guess (PET-MAD or PET-OMat) where that lies near the starting structure, and from the starting structure too where the guess goes far. A few collinear magnetic orders are tried wherever a moment survives, and the relaxation keeps the starting symmetry unless such an order lowers it. All this is at 0 K, for perfectly ordered crystals, without zero-point energy, spin–orbit coupling or a Hubbard U. D3 adds an attraction between pairs of atoms, whose strength goes by their elements and their numbers of neighbours. It is used with Becke–Johnson damping and without its three-body term. D4 has one, but its pair terms differ too, since they depend on charges and have other fitted numbers. In the binding between layers, chains or molecules, that difference outweighed the triples in about half of 38 crystals that we compared. For some elements the pairs' strength can change abruptly with the number of neighbours, which put steps of up to 75 meV per atom in the energies of their measured crystals as we scaled the cells. Such steps turned up with Cr, Mn, Fe, Co, Ni, Ge, Mo, Tc, Ru, Pd, In, Sn, W, Re, Tl and Pb, though seldom with some of them.", "caveats": ["Spin–orbit coupling, which is left out, may narrow this gap. In our tests on 207 iodides, pooled over methods from PBE and r²SCAN to hybrids and G₀W₀, it took 0.2 eV off the gap in the median, and up to 0.5."]}, "structure": {"cell": {"a": 5.95}, "sites": [["Li", "4a", 0, 0, 0], ["I", "4b", 0.5, 0.5, 0.5]], "relaxed_in": "r²SCAN+D3", "starting_structure": "a measured one from the Crystallography Open Database", "before_relaxation": {"space_group": "Fm-3m", "cell": {"a": 6}, "sites": [["Li", "4a", 0, 0, 0], ["I", "4b", 0.5, 0.5, 0.5]]}}, "values": {"volume_Å3_per_atom": 26.32, "density_g_per_cm3": 4.22, "formation_energy_eV_per_atom": -1.383, "band_gap_eV": 5.01, "least_direct_gap_eV": 5.29, "magnetic_order": "none"}, "measured": ["Measured at an unlisted temperature: a = 6.000 Å (Wyckoff, Crystal Structures, volume 1, 1963; COD 9008669). The relaxed volume is 2.5% smaller."], "notes_on_the_results": {"notes": ["Relaxed LiI: space group Fm-3m, 2 atoms in the primitive cell, 26.32 Å³ per atom, 4.22 g/cm³", "Neighbours: Li has 6 I at 2.97 Å [LiI₆ octahedron]. I has 6 Li at 2.97 Å.", "Formation energy: −1.383 eV per atom, from bcc Li (space group Im-3m) and solid I₂ (space group Cmce).", "Magnetism: no moments survive from a start with parallel spins.", "Band gap (r²SCAN+D3): 5.01 eV, indirect, from a point near k = (0.17, 0.17, 0) to X. The least direct gap is 5.29 eV, at Γ. Spin–orbit coupling, which is left out, may narrow this gap. In our tests on 207 iodides, pooled over methods from PBE and r²SCAN to hybrids and G₀W₀, it took 0.2 eV off the gap in the median, and up to 0.5. Here k is in the reciprocal axes of the conventional cell."]}, "run_times": {"this_calculation": ["r²SCAN+D3 single point, 2 runs (2 atoms): 1 s (9×9×9 k-mesh) and 3 s (6×6×6 k-mesh, spin-polarised) on 4 vCPUs (Intel Xeon).", "r²SCAN+D3 relaxation (2 atoms, 6×6×6 k-mesh, 3 steps): 2 s on 4 vCPUs (Intel Xeon).", "r²SCAN+D3 single point with band energies, 2 runs (2 atoms, 6×6×6 k-mesh): 1 s (bands at 15 k-points) and 4 s (bands at 47 k-points) on 4 vCPUs (Intel Xeon).", "s-dftd3, D3 dispersion energies at several volumes (2 atoms): 1 s on 4 vCPUs (AMD EPYC).", "Together these used 48 vCPU-seconds."]}}